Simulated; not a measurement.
{"formula": "PtCrTaO6", "space_group": "P4_2nm", "property": "a calculation that gave no result", "of": {"calculation": "the electrons' response", "settings": {"functional": "hse06"}}, "method": {"name": "the electrons' response in HSE06, for the crystal as relaxed in r²SCAN+U (U = 1 eV on Cr)", "program": "dft"}, "notes": ["The remaining notes are on the crystal's structure and ground state.", "In our tests on oxides, the gap in r²SCAN with a U missed measured ones by 0.5 eV on average, and was about as often too wide as too narrow.", "r²SCAN+U can choose the wrong magnetic order, or give one to a crystal that really has none."], "structure": {"cell": {"a": 4.622, "c": 9.184}, "sites": [["Pt", "2a", 0, 0, 0], ["Cr", "2a", 0, 0, 0.3341], ["Ta", "2a", 0, 0, 0.6657], ["O", "4c", 0.1934, 0.1934, 0.1695], ["O", "4c", 0.1952, 0.1952, 0.5031], ["O", "4c", 0.1972, 0.1972, 0.8291]], "relaxed_in": "r²SCAN+U (U = 1 eV on Cr)", "starting_structure": "a calculated one from the Alexandria database"}, "ground_state": {"method": "r²SCAN+U", "program": "dft", "energy_above_hull_meV_per_atom": 13, "magnetic_order": "antiferromagnetic"}, "notes_on_the_results": {"notes": ["It was stopped before it finished."]}, "run_times": {"this_calculation": ["HSE06 single point (36 atoms, 24 k-points, spin-polarised): 14 min on 16 vCPUs (Intel Xeon).", "HSE06 DFPT permittivity and Born charges with their ground state, unfinished (36 atoms, 24 k-points, spin-polarised): 13 h on 16 vCPUs (AMD EPYC).", "Together these used 204 vCPU-hours."]}}